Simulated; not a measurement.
{"formula": "Zr2Rh5ZnB2", "space_group": "P4/mbm", "property": "optical response and colour of a metal", "method": {"name": "r²SCAN", "program": "dft", "known_error": "In our tests on 21 metals, its reflectance near 633 nm missed the measured one by 4 percentage points in the median, but by 19 to 28 in copper, TiN and AuAl₂, and in an earlier test by 38 in VN."}, "notes": ["The spectrum is that of independent particles, without local fields or spin–orbit coupling. The free electrons' damping isn't calculated, but taken as 0.1 eV. The transitions between bands are smeared by 0.1 eV, and their lifetimes, which would smooth peaks and dips, are left out.", "A reflectance is a flat surface's at normal incidence, and the colour is that of its mirror reflection in daylight. They and ε are means over polarisations. The film is free-standing and has that mean ε, and the sunlight is AM1.5G. The sphere is far smaller than the wavelength, and a value for a range is a mean over photon energy.", "The lowest plasmon is taken as the first energy at which ε₁ rises through zero with an ε₂ under 2, or under 5 if that zero is sharp. The strongest peak of energy loss can lie far higher. Over 8 eV ε₁ often grazes zero, so the plasmon can be many eV wide, and another zero could have counted. Its energy hasn't been tested against measurement."], "caution": "Some of these results are doubtful; see the notes after them.", "structure": {"cell": {"a": 9.208, "c": 3.16}, "sites": [["Zr", "4g", 0.1758, 0.6758, 0], ["Rh", "2c", 0, 0.5, 0.5], ["Rh", "8j", 0.0708, 0.2174, 0.5], ["Zn", "2a", 0, 0, 0], ["B", "4g", 0.376, 0.876, 0]], "relaxed_in": "r²SCAN", "starting_structure": "a calculated one from the Alexandria database"}, "values": {"unscreened_plasma_energy_of_free_electrons_eV": 3.04, "least_unscreened_plasma_energy_over_polarisations_eV": 1.13, "polarisation_of_plasmon_and_onset": "along c", "lowest_plasmon_eV": 13.78, "interband_onset_eV": null, "reflectance_percent": {"450 nm": 47, "550 nm": 52, "633 nm": 56, "650 nm": 56}, "permittivity_at_633_nm": {"ε1": 0.86, "ε2": 24}, "interband_ε2": {"0.5 eV": 43, "0.75 eV": 39, "1 eV": 36, "1.25 eV": 36, "1.5 eV": 33, "2 eV": 23, "3 eV": 18, "5 eV": 12}, "colour_CIELAB": {"L*": 77, "a*": 3, "b*": 4, "C*": 5}, "sunlight_absorbed_by_an_opaque_piece_percent": 44, "daylight_through_a_10_nm_film_percent": 23, "width_of_hyperbolic_range_eV": 0.18, "absorption_of_a_small_sphere_in_water_um2_per_um3": {"400 to 700 nm": 12, "700 to 1350 nm": 3.9}, "mean_interband_ε2_from_800_to_2500_nm": 37}, "ground_state": {"method": "r²SCAN", "program": "dft", "energy_above_hull_meV_per_atom": 1, "magnetic_order": "none"}, "notes_on_the_results": {"notes": ["The free electrons' plasma energy is 3.04 eV (1.1 across c and 5.0 along c). The plasmon is given for light polarised along c, where the crystal conducts best. That polarisation's ε₁ first rises through zero at 1.27 eV, but with an ε₂ of 24 that is too damped to count as a plasmon. The lowest zero that is sharp, or has little loss, is the plasmon at 13.78 eV.", "Up to 8 eV, the mean ε₂ of the transitions between bands has a local peak of 43 at 0.6 eV. For light polarised along c, the ε₂ of the transitions between bands is already over 1 at 0.3 eV, the lowest energy that is looked at, so no onset is given. A clear window, in which it stays under 1 just above the plasmon, is looked for only where the plasmon lies under 5 eV.", "At 633 nm, by axis, ε is 2.4 + 23i across c and −2.1 + 25i along c. Depending on the polarisation, it reflects 54% across c and 59% along c, a contrast of 5 points.", "The absorption of a small sphere of it in water has no strong, clear peak between 0.5 and 5 eV, but rises to 42 μm² per μm³ by 5 eV. The sphere's plasmon needs ε₁ near −3.5 and a small ε₂.", "From 0.3 eV, the lowest energy that is looked at, to 0.48 eV the crystal is hyperbolic: ε₁ is negative for one polarisation and positive for another, and in both larger in size than ε₂. The loss matters least at 0.30 eV, where ε is 60 + 37i across c and −190 + 109i along c. Its upper end is set by the positive ε₁, and just beyond it ε is 49 + 49i across c.", "Its free electrons move almost only along one direction. Such a metal often opens a gap by a Peierls distortion, which needs a larger cell or less symmetry than the relaxation allows."]}, "run_times": {"this_property": ["r²SCAN single point with independent-particle optics (20 atoms, 224 k-points, 112-point k-mesh for the optics, 285 bands, k·p interpolation between the k-points): 5.4 min on 4 vCPUs (Intel Xeon)."]}}